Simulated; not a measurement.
{"formula": "Li2PbVCl6", "space_group": "R3", "property": "relaxed structure and formation energy", "method": {"name": "r²SCAN+U (U = 1 eV on V)", "program": "dft", "known_error": "On oxides and halides with a U in our tests, it missed measured formation enthalpies by 0.03 eV per atom and volumes by 1% on average. Its competing phases and elements may have used any of our builds. Put on one zero, their energies agreed within 0.13 meV per atom in nine of ten, but about one magnetic run in fifty ended in another state."}, "notes": ["A learned potential took the relaxation's first steps, and DFT finished it. No distortion of lower symmetry was looked for, except any that an order of spins or orbitals brings, so the crystal may be unstable against one.", "The values with spin–orbit coupling rest on a further run, with no atom moved and the spins started along c. All the others leave it out. In our tests on four compounds of Pb, formation energies lay 0.12 eV per atom below measured enthalpies on average without the coupling, and 0.03 below with it.", "The hull is built from a list of measured and predicted phases of these elements, in the same method. Most of those were relaxed by a learned potential and then loosely by DFT, which in a few left the potential's cell as it was.", "The energies of the metals with a U, and of O₂, F₂ and Cl₂, each have a shift that is fitted to measured formation enthalpies.", "A label such as Li1 counts that element's sites, in the structure's order.", "The formation energy is relative to bcc Li, fcc Pb, V's fitted energy and Cl₂'s fitted energy.", "Our list of phases has no other structure of this formula, so none was compared.", "Its gap is called direct or indirect in the zone of the magnetic cell, which is twice as large as the crystal's primitive cell and folds its bands.", "In our tests on five chlorides and bromides, the gap in r²SCAN with a U was up to 1.5 eV too narrow.", "With spin–orbit coupling a gap in r²SCAN+U is usually too narrow, so it needn't be nearer the real one than the gap without.", "r²SCAN+U can choose the wrong magnetic order, or give one to a crystal that really has none."], "caution": "Some of these results are doubtful; see the notes after them.", "values": {"formation_energy_eV_per_atom": -1.679, "energy_above_hull_meV_per_atom": 45, "band_gap_eV": 3.0, "gap_is_direct": true, "least_direct_gap_eV": 3.0, "density_g_per_cm3": 3.55, "volume_Å3_per_atom": 22.66, "magnetic_order": "antiferromagnetic", "kind_of_order_is_decided_in_this_method": false, "net_moment_μB_per_formula_unit": 0.0, "formation_energy_with_spin_orbit_eV_per_atom": -1.647, "band_gap_with_spin_orbit_eV": 2.34, "dimensions_of_bonding": 3, "is_polar": true, "nearest_neighbours_Å": {"Li–Cl": 2.46, "V–Cl": 2.5, "Pb–Cl": 2.84}, "neighbours": {"Li1": "6 Cl (3 at 2.46 and 3 at 2.73 Å) [LiCl₆ octahedron, uneven bonds, angles 81 to 97°]", "Li2": "6 Cl (3 at 2.49 and 3 at 2.80 Å) [LiCl₆ octahedron, uneven bonds, angles 74 to 100°]", "Pb": "6 Cl (3 at 2.84 and 3 at 2.94 Å) [PbCl₆ octahedron, angles 81 to 103°]", "V": "6 Cl (3 at 2.50 and 3 at 2.54 Å) [VCl₆ octahedron, angles 84 to 97°]", "Cl1": "2 Li at 2.49 and 2.73 Å, 1 V at 2.54 Å and 1 Pb at 2.94 Å", "Cl2": "2 Li at 2.46 and 2.80 Å, 1 V at 2.50 Å and 1 Pb at 2.84 Å"}, "shortest_distances_of_other_pairs_Å": {"Li–Pb": 3.57, "Li–V": 3.59}, "lowest_mixture_of_other_formulas": [{"formula": "Li6VCl8", "space_group": "Fm-3m", "share_of_atoms": 0.5, "formation_energy_eV_per_atom": -1.971, "structure_is_from": "the Materials Project"}, {"formula": "PbCl2", "space_group": "Pnma", "share_of_atoms": 0.3, "formation_energy_eV_per_atom": -1.383, "structure_is_from": "the Materials Project"}, {"formula": "VCl2", "space_group": "P-3m1", "share_of_atoms": 0.2, "formation_energy_eV_per_atom": -1.615, "structure_is_from": "the Materials Project"}], "energy_above_that_mixture_meV_per_atom": 45}, "structure": {"cell": {"a": 6.587, "c": 18.092}, "sites": [["Li", "3a", 0, 0, 0], ["Li", "3a", 0, 0, 0.4863], ["Pb", "3a", 0, 0, 0.1975], ["V", "3a", 0, 0, 0.6848], ["Cl", "9b", 0.0011, 0.3327, 0.756], ["Cl", "9b", 0.0168, 0.6182, 0.2646]], "relaxed_in": "r²SCAN+U (U = 1 eV on V)", "before_relaxation": {"source": "a calculated one from the Alexandria database", "space_group": "R3", "cell": {"a": 6.609, "c": 18.239}, "sites": [["Li", "3a", 0, 0, 0], ["Li", "3a", 0, 0, 0.4852], ["Pb", "3a", 0, 0, 0.196], ["V", "3a", 0, 0, 0.6838], ["Cl", "9b", 0.0009, 0.3272, 0.7551], ["Cl", "9b", 0.0208, 0.6222, 0.2656]]}}, "notes_on_the_results": {"notes": ["The lowest orders that were compared lie within 1 meV per magnetic atom of each other, so in this method the crystal would order only below about 10 K, if at all, unless other pairs of spins couple more strongly.", "Through its 6 Cl, Li1 shares a face with 1 Pb, edges with 3 V, and corners with 6 Li (Li–Cl–Li 129 to 144°) and 3 Pb. Through its 6 Cl, Li2 shares a face with 1 V, edges with 3 Pb, and corners with 6 Li (Li–Cl–Li 129 to 144°) and 3 V. Through its 6 Cl, Pb shares a face with 1 Li, edges with 3 Li, and corners with 3 Li and 6 V. Through its 6 Cl, V shares a face with 1 Li, edges with 3 Li, and corners with 3 Li and 6 Pb.", "The magnetic order is undecided, since the lowest states are too close to rank with confidence.", "The gap depends on the order: in r²SCAN+U and on the same k-points, another state, with a net moment of 3.0 μB per formula unit, has a gap that is 0.19 eV narrower.", "Occupations of the d shells' natural orbitals, out of 1 for each spin, with U = 1 eV on V: V, majority 0.99 × 3, 0.15 × 2 and minority 0.12 × 2, 0.03 × 3."]}, "run_times": {"relaxation_and_ground_state": ["The learned potential PET-OMat, first guess at the structure, which DFT may not use (10 atoms): 9 s on 4 vCPUs (AMD EPYC).", "r²SCAN+U single point, 5 runs: from 10 s (10 atoms, 50 k-points, spin-polarised) to 18 s (20 atoms, 25 k-points, spin-polarised, light settings) on 4 vCPUs (Intel Xeon), summing to 64 s.", "r²SCAN+U single point, 2 runs (20 atoms, 32 k-points, spin-polarised, light settings): 15 to 19 s each on 16 vCPUs (Intel Xeon).", "r²SCAN+U relaxation, 3 runs (spin-polarised): from 8 s (10 atoms, 50 k-points, 8 steps) to 33 s (20 atoms, 100 k-points, 2 steps) on 16 vCPUs, summing to 63 s.", "r²SCAN+U single point with band energies, 3 runs (20 atoms, spin-polarised): from 17 s (16 k-points, bands at 8 k-points) to 53 s (100 k-points, bands at 50 k-points) on 16 vCPUs (Intel Xeon), summing to 2.0 min.", "r²SCAN+U+SOC single point with band energies, 2 runs (20 atoms, 16 k-points): 23 s (bands at 8 k-points) and 40 s (with a search for the band edges over many further k-points) on 16 vCPUs (Intel Xeon).", "Together these used 79 vCPU-minutes."]}}